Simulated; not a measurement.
{"formula": "Zn2SeS", "space_group": "P-4m2", "property": "point defect", "of": {"defect": "Se vacancy"}, "method": {"name": "HSE06 supercell at one k-point, with the atoms held where r²SCAN left them after a search in PBEsol, and corrected for its size", "program": "VASP 6.6.1, with our DFT code for the band gap and the permittivities, and pydefect 0.10.1 for the correction", "known_error": "Seven anion vacancies' levels were 0.5 eV from measured ones on average."}, "notes": ["The remaining notes are on the crystal's structure and ground state.", "The gap in r²SCAN is typically 20 to 30% too narrow, by our tests."], "caution": "Some of these results are doubtful; see the notes after them.", "values": {"host_band_gap_eV": 2.76, "stable_charges": [2, 0, -2], "further_charges_may_be_stable": true, "transition_levels": [{"charges": "+2/0", "above_valence_band_eV": 1.43, "below_conduction_band_eV": 1.33}, {"charges": "0/-2", "above_valence_band_eV": 2.48, "below_conduction_band_eV": 0.28}]}, "structure": {"cell": {"a": 3.909, "c": 5.527}, "sites": [["Zn", "2g", 0, 0.5, 0.2629], ["Se", "1a", 0, 0, 0], ["S", "1c", 0.5, 0.5, 0.5]], "relaxed_in": "r²SCAN", "starting_structure": "a calculated one from the Materials Project"}, "ground_state": {"method": "r²SCAN", "program": "our DFT code", "energy_above_hull_meV_per_atom": 10, "magnetic_order": "none"}, "notes_on_the_results": {"notes": ["Charges from +2 to −2 were calculated, in a supercell of 48 atoms whose images lie 10.3 Å apart. There, at one mean-value k-point, away from Γ, VASP relaxed 13 defect structures with PBEsol, and then, with r²SCAN, the best at each charge that the defect held. A relaxation stops, often at its first step in the second functional, once it is predicted to gain under 4 meV more in the first or 8 meV in the second, and that gain is counted. One that runs out of steps may have up to 50 meV left. The size correction (after Kumagai and Oba) uses a static permittivity of 9.0.", "VASP then ran HSE06 on five of the defect's structures and on the perfect cell, with the atoms held. Those are the states that were stable in r²SCAN or might become so, and the hybrid hasn't tested any other charge. The valence-band top is the perfect cell's highest level, moved by r²SCAN's step from its k-point to the true top, and the gap of 2.8 eV is HSE06's by our DFT code.", "As the Fermi level rises through the gap, the defect's charge goes from +2 to 0, then −2. (+2/0) lies 1.43 eV above the valence-band top and 1.33 eV below the conduction-band bottom. It takes more than one electron at once (negative U), and there the charge +1 lies 0.36 eV higher. (0/−2) lies 2.48 eV above the valence-band top and 0.28 eV below the conduction-band bottom. It takes more than one electron at once, but there the charge −1 lies 0.02 eV higher, so near that a negative U isn't shown.", "Counting from the valence-band top, the study from r²SCAN's energies, in the same gap, has (+2/0) at 1.37 eV; (0/−2) at 2.35 eV.", "At a charge of +2, its 4 nearest Zn (at first 2.44 Å away) move about 0.5 Å outwards. At a charge of 0, its 4 nearest Zn (at first 2.44 Å away) move by up to 0.4 Å outwards and 0.6 Å inwards. At a charge of −2, its 4 nearest Zn (at first 2.44 Å away) move about 0.5 Å inwards.", "That near the conduction-band bottom, and at so high a charge, (0/−2) may not lie in the gap at all, given the error of the correction for the cell's size.", "HSE06 often makes so wide a gap too narrow, by a few tenths of an eV or, in the widest, by over 2 eV, so levels may lie further from one edge or both than is given, and one just inside the true gap may be missed."]}, "run_times": {"this_property": ["Our DFT code, r²SCAN single point (4 atoms, 96 k-points): 10 s on 4 vCPUs (AMD EPYC 7R43).", "Our DFT code, HSE06 single point (4 atoms, 108 k-points): 9 s on 16 vCPUs (Intel Xeon).", "Our DFT code, r²SCAN single point with band energies (4 atoms, 216 k-points, bands at 4 k-points): 4 s on 4 vCPUs (AMD EPYC 9R45).", "Our DFT code, r²SCAN DFPT Γ-point phonons, permittivity and Born charges with their ground state (4 atoms, 245 k-points, further k-points of its own for the field's response): 20 s on 4 vCPUs (AMD EPYC 9R45).", "pydefect, finite-size charge corrections, 18 runs: 1 to 3 s each on 4 vCPUs, summing to 34 s.", "Its runs, timed or not, include those on the perfect crystal, and the semilocal search for the defect's structures."]}}